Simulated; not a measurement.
{"formula": "Sn3(P2O7)2", "space_group": "P2_1/c", "property": "band gap", "method": {"name": "HSE06, without phonons or spin–orbit coupling, but for the values that name the coupling", "program": "dft", "known_error": "In our tests on crystals other than halides to which it gave 4 to 6 eV, HSE06 missed 14 measured band gaps by 0.4 eV on average, nearly always too narrow, and 28 edges of absorption by as much, either way."}, "notes": ["HSE06's band edges were sought on its k-mesh, at points where the ground state's bands lie at or near their edges, and where its own levels pointed to a narrower gap. So a place that symmetry doesn't fix is usually taken from those bands, and is only rough.", "The change that spin–orbit coupling makes to the gap is from HSE06 made self-consistent with it.", "Coordinates of k are in the reciprocal axes of the conventional cell."], "caution": "The crystal's structure or ground state is in some doubt; see the notes after the results.", "structure": {"cell": {"a": 9.184, "b": 8.867, "c": 7.804, "beta": 106.95}, "sites": [["Sn", "2a", 0, 0, 0], ["Sn", "4e", 0.3033, 0.0706, 0.706], ["P", "4e", 0.1385, 0.6836, 0.8716], ["P", "4e", 0.3341, 0.0298, 0.2854], ["O", "4e", -0.0037, 0.1385, 0.7895], ["O", "4e", 0.1489, 0.5943, 1.0389], ["O", "4e", 0.1368, 0.6469, 0.4033], ["O", "4e", 0.194, 0.0988, 0.1461], ["O", "4e", 0.289, 0.6446, 0.8126], ["O", "4e", 0.362, 0.1115, 0.4619], ["O", "4e", 0.5318, 0.5289, 0.2881]], "relaxed_in": "r²SCAN", "starting_structure": "a calculated one from the Alexandria database"}, "values": {"band_gap_eV": 4.81, "gap_type": "indirect", "valence_top_at": "near k = (0.54, 0, −0.19)", "conduction_bottom_at": "zone-boundary point k = (0.5, 0.5, −0.5)", "least_direct_gap_eV": 4.86, "least_direct_gap_at": "near k = (0.5, 0.25, −0.33)", "band_gap_with_spin_orbit_eV": 4.8, "least_direct_gap_with_spin_orbit_eV": 4.86}, "ground_state": {"method": "r²SCAN", "program": "dft", "energy_above_hull_meV_per_atom": 34, "band_gap_eV": 4.06, "band_gap_with_spin_orbit_eV": 4.05, "magnetic_order": "none"}, "notes_on_the_results": {"notes": ["The remaining notes are on the crystal's structure and ground state.", "The crystal's relaxation moved far from the starting structure."]}, "run_times": {"this_property": ["HSE06 single point with band energies, 2 runs (42 atoms): 27 s (6 k-points, bands at 3 k-points) and 43 s (12 k-points, bands at 9 k-points) on 16 vCPUs (AMD EPYC).", "HSE06+SOC single point with band energies (42 atoms, 6 k-points, bands at 3 k-points): 3.8 min on 32 vCPUs (Intel Xeon).", "Together these used 2.3 vCPU-hours."]}}